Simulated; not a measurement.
{"what": "the O 1s XPS line, atom by atom", "series": ["the O 1s line in this stack, by the atom's bonds and depth, with typical atoms of the commonest and the most unlike bondings", "the core lines of amorphous HfO₂ on amorphous Al₂O₃ and of stacks made from the same glass, by the share of Zr among Hf and Zr", "the O 1s line of O in each bonding at an interface, from that of the amorphous HfO₂ there, by the stack", "the O 1s line of O in each bonding at an interface, from that of the amorphous Al₂O₃ there, by the stack"], "stack": "amorphous HfO₂ on amorphous Al₂O₃", "model": "The clean cell has 250 atoms and is 11.0 × 11.0 Å in the plane. It repeats 12 Å of amorphous HfO₂ and 11 Å of amorphous Al₂O₃, with no vacuum. The periodic stack has 12 Å of amorphous HfO₂ and 11 Å of amorphous Al₂O₃, with two abrupt interfaces and no hydrogen. Both glasses were melted and quenched together, with walls to keep their cations from mixing, on the learned potential NEP89, and then annealed on the learned potential PET-MAD, while a restraint kept the layers from polarising along the normal. This one was chosen from 8 that r²SCAN relaxed, by their energies, gaps, built-in fields and odd coordinations. r²SCAN aged it by keeping whichever of 210 local disturbances lowered it, and relaxed its atoms and its period at a fixed area. It is one model of many possible local structures.", "method": "XPS binding energies by ΔSCF in VASP 6.6.1, with plane waves to 420 eV and PAW potentials, in the screened hybrid HSE06, the meta-GGA r²SCAN and the GGA PBEsol, each self-consistent. A binding energy is the total energy with one core electron taken from one atom, less the ground state's, with the atoms held. The valence electrons relax about the hole. The hole is spherical and has no spin, and the other core electrons are frozen, so there are no multiplets, spin–orbit splittings, satellites or widths. The structures were relaxed beforehand in our DFT code's HSE06. The runs have the one k-point (¼, ¼, ¼). The electron leaves the cell, and the hole's periodic images are removed by this study's own solution of Komsa and Pasquarello's model, with the layers' calculated optical permittivities. That leaves a lone hole at its nearest interface, with the thick layer on each side going on for ever, and with any layer of under 8.5 Å between them as it is. No layer has free carriers. The PAW files are Al_GW, Hf_sv_GW and O. VASP's warning from BRMIX comes once, as a charged cell's run starts from neutral atoms' densities, and is harmless there. Where mixing didn't settle, a run went on by direct minimisation, and any error from FEXCP is that first try's.", "known_errors": "Against measurements, this study's HSE06 values (r²SCAN's at metals) were off on average by 0.32 eV (28.4%) in 55 shifts of atoms at interfaces or defects (with the right sign in 50 of the 51 of 0.3 eV or more), 0.33 eV (12.1%) in 16 shifts between layers (with the right sign in 16 of the 16 of 0.3 eV or more) and 0.42 eV (42% of a typical shift of 1 eV) in 38 lines counted from another element's or from a metal's Fermi level. Our marks are 25% with nine right signs in ten for each of the first two groups, and 0.5 eV for the third. By those, the first misses. Without GeO₂'s values, whose miss led us to change Ge's PAW file, the first group was 0.29 eV (26.6%) off, and the first misses. 49 more measured values have no calculated one. A measured peak's assignment to a bonding is itself often inferred, and some were measured on another shell, as Ga's and Ge's 3d. Of the shifts in the first two groups, O's 12 were 0.50 eV (32.1%) off. As a test of the frozen core, HSE06's shifts between gas molecules were set against all-electron ΔSCF in PySCF: O 1s was, on average over 15 shifts, 0.02 eV (1%) off. In r²SCAN, a cell of twice the area moved six shifts in three clean stacks by up to 0.04 eV (4% of a shift of 1 eV), and a 4 × 4 mesh of k-points by up to 0.01. A shift between two layers includes this model's interface dipole. Its error can only be judged from the band offsets, which have the functional's own error too. In our DFT code's HSE06 its barrier for electrons from amorphous HfO₂ into amorphous Al₂O₃, as a mean over its interfaces, is 0.35 eV (126%) under the difference of their measured barriers on Si, and has the opposite sign, so which side's band edge is the higher is probably wrong here.", "conventions": "A shift is positive where the binding energy is higher, and counts from a layer's mean line in the clean stack: O 1s from that of the amorphous HfO₂ and O 1s from that of the amorphous Al₂O₃. A mean line is that of the layer's regular inner atoms, with their mean initial state and the mean screening of up to three of them. A shift's initial-state part is that of the core's Kohn–Sham level in the ground state, and its final-state part is the rest, which comes from how the hole is screened. Where both layers have an element, each atom's shift counts from the layer in which it lies. No shift between the two layers is given, since this model's interface dipole is probably far from a real stack's. Each binding energy is calculated as a difference from the same line in a gas, and put on an absolute scale by the measured O 1s at 539.9 eV in H₂O (as given in Huang, J. Chem. Theory Comput., 20, 7990, 2024). A shift uses no measured value. The valence edge of amorphous HfO₂ is its bulk's, at the layer's middle in the clean stack, in each functional's own bands, and a crystal's includes spin–orbit coupling. Its distance from this cell's last filled level is our DFT code's, with r²SCAN's for PBEsol. A measurement from the Fermi level is higher by that level's height over the edge. An IAO charge is an atom's charge in our DFT code's intrinsic atomic orbitals, in HSE06, without the hole. Atoms keep their numbers in the clean stack. A depth counts from the plane that divides two layers, which an interface's own atoms can lie on either side of. Interface 1 is amorphous HfO₂ under amorphous Al₂O₃. Interface 2 is amorphous HfO₂ over amorphous Al₂O₃.", "mean_lines": [{"line": "O 1s", "layer": "amorphous HfO₂", "inner_atoms": 39, "of_which_a_hole_counts_in_the_mean": 3, "shift_eV": "the zero", "O 1s binding energy from the valence edge of amorphous HfO₂, eV": {"HSE06": 527.45, "r²SCAN": 528.19, "PBEsol": 528.61}, "standard_deviation_of_their_initial_state_shifts_in_PBEsol_eV": 0.29, "slope_of_the_layer's_initial_state_shifts_along_z_in_PBEsol_eV_per_nm": 0.04, "part of the line that is screening by the other layers, in the continuum model, eV": 0.04}, {"line": "O 1s", "layer": "amorphous Al₂O₃", "inner_atoms": 39, "of_which_a_hole_counts_in_the_mean": 3, "shift_eV": "the zero", "standard_deviation_of_their_initial_state_shifts_in_PBEsol_eV": 0.45, "slope_of_the_layer's_initial_state_shifts_along_z_in_PBEsol_eV_per_nm": -0.36, "part of the line that is screening by the other layers, in the continuum model, eV": -0.07}], "atoms_with_a_hole": [{"atom": "O51", "place": "5.8 Å into the amorphous HfO₂ from interface 1", "bonds_angstrom": {"Hf31": 2.05, "Hf14": 2.116, "Hf36": 2.142}, "bond_angles_degrees": [100, 108, 109], "iao_charge": -0.78, "O 1s shift, eV": {"HSE06": -0.36, "r²SCAN": -0.38, "PBEsol": -0.34}, "parts_of_PBEsol's_shift_eV": {"initial_state": -0.34, "final_state": 0.0}}, {"atom": "O99", "place": "5.7 Å into the amorphous HfO₂ from interface 1", "bonds_angstrom": {"Hf19": 2.106, "Hf16": 2.141, "Hf21": 2.246, "Hf31": 2.597}, "iao_charge": -0.82, "O 1s shift, eV": {"HSE06": 0.08, "r²SCAN": 0.06, "PBEsol": 0.05}, "parts_of_PBEsol's_shift_eV": {"initial_state": 0.11, "final_state": -0.06}}, {"atom": "O54", "place": "4.2 Å into the amorphous HfO₂ from interface 1", "bonds_angstrom": {"Hf9": 2.062, "Hf4": 2.19, "Hf26": 2.233, "Hf12": 2.374}, "iao_charge": -0.81, "O 1s shift, eV": {"HSE06": 0.47, "r²SCAN": 0.44, "PBEsol": 0.42}, "parts_of_PBEsol's_shift_eV": {"initial_state": 0.37, "final_state": 0.05}}, {"atom": "O210", "place": "0.7 Å into the amorphous HfO₂ from interface 1", "bonds_angstrom": {"Hf2": 2.06, "Hf17": 2.117, "Hf12": 2.155}, "bond_angles_degrees": [97, 111, 115], "iao_charge": -0.76, "O 1s shift, eV": {"HSE06": 0.07, "r²SCAN": 0.05, "PBEsol": 0.05}, "parts_of_PBEsol's_shift_eV": {"initial_state": 0.02, "final_state": 0.03}}, {"atom": "O110", "place": "0.3 Å into the amorphous HfO₂ from interface 1", "bonds_angstrom": {"Al148": 1.868, "Al156": 1.889, "Hf27": 2.189, "Hf39": 2.193}, "iao_charge": -0.84, "O 1s shift, eV": {"HSE06": 0.63, "r²SCAN": 0.62, "PBEsol": 0.6}, "parts_of_PBEsol's_shift_eV": {"initial_state": 0.06, "final_state": 0.54}}, {"atom": "O74", "place": "0.2 Å into the amorphous Al₂O₃ from interface 1", "bonds_angstrom": {"Al156": 1.772, "Hf39": 2.027, "Hf13": 2.165}, "bond_angles_degrees": [98, 105, 106], "iao_charge": -0.79, "O 1s shift, eV": {"HSE06": -0.65, "r²SCAN": -0.7, "PBEsol": -0.62}, "parts_of_PBEsol's_shift_eV": {"initial_state": -0.06, "final_state": -0.56}}, {"atom": "O81", "place": "1.3 Å into the amorphous Al₂O₃ from interface 1", "bonds_angstrom": {"Al172": 1.837, "Al148": 1.914, "Al127": 1.915, "Hf17": 2.528}, "iao_charge": -0.88, "O 1s shift, eV": {"HSE06": 0.05, "r²SCAN": 0.02, "PBEsol": 0.05}, "parts_of_PBEsol's_shift_eV": {"initial_state": 0.24, "final_state": -0.19}}, {"atom": "O176", "place": "3.9 Å into the amorphous Al₂O₃ from interface 1", "bonds_angstrom": {"Al128": 1.806, "Al163": 1.928, "Al124": 1.944, "Al133": 2.109}, "iao_charge": -0.86, "O 1s shift, eV": {"HSE06": 0.61, "r²SCAN": 0.59, "PBEsol": 0.6}, "parts_of_PBEsol's_shift_eV": {"initial_state": 0.58, "final_state": 0.02}}, {"atom": "O119", "place": "4.8 Å into the amorphous Al₂O₃ from interface 1", "bonds_angstrom": {"Al153": 1.746, "Al152": 1.769}, "bond_angles_degrees": [110], "iao_charge": -0.9, "O 1s shift, eV": {"HSE06": -0.46, "r²SCAN": -0.45, "PBEsol": -0.42}, "parts_of_PBEsol's_shift_eV": {"initial_state": -0.34, "final_state": -0.08}}, {"atom": "O223", "place": "5.5 Å into the amorphous Al₂O₃ from interface 2", "bonds_angstrom": {"Al149": 1.784, "Al160": 1.807, "Al138": 1.906}, "bond_angles_degrees": [104, 111, 138], "iao_charge": -0.88, "O 1s shift, eV": {"HSE06": 0.09, "r²SCAN": 0.08, "PBEsol": 0.09}, "parts_of_PBEsol's_shift_eV": {"initial_state": 0.02, "final_state": 0.07}}, {"atom": "O203", "place": "1.9 Å into the amorphous Al₂O₃ from interface 2", "bonds_angstrom": {"Al147": 1.786, "Al141": 1.825, "Al143": 1.959, "Hf32": 2.394}, "iao_charge": -0.87, "O 1s shift, eV": {"HSE06": 0.49, "r²SCAN": 0.44, "PBEsol": 0.45}, "parts_of_PBEsol's_shift_eV": {"initial_state": 0.46, "final_state": -0.01}}, {"atom": "O68", "place": "1.8 Å into the amorphous Al₂O₃ from interface 2", "bonds_angstrom": {"Al122": 1.746, "Al135": 1.796, "Al143": 1.988}, "bond_angles_degrees": [93, 121, 135], "iao_charge": -0.91, "O 1s shift, eV": {"HSE06": 0.17, "r²SCAN": 0.16, "PBEsol": 0.13}, "parts_of_PBEsol's_shift_eV": {"initial_state": 0.15, "final_state": -0.02}}, {"atom": "O202", "place": "0.5 Å into the amorphous Al₂O₃ from interface 2", "bonds_angstrom": {"Al170": 1.736, "Hf38": 1.994, "Al144": 2.115}, "bond_angles_degrees": [98, 123, 140], "iao_charge": -0.81, "O 1s shift, eV": {"HSE06": 0.13, "r²SCAN": 0.08, "PBEsol": 0.07}, "parts_of_PBEsol's_shift_eV": {"initial_state": 0.43, "final_state": -0.36}}, {"atom": "O91", "place": "0.2 Å into the amorphous HfO₂ from interface 2", "bonds_angstrom": {"Al145": 1.854, "Al167": 1.905, "Hf25": 2.159, "Hf35": 2.243}, "iao_charge": -0.83, "O 1s shift, eV": {"HSE06": 1.34, "r²SCAN": 1.33, "PBEsol": 1.27}, "parts_of_PBEsol's_shift_eV": {"initial_state": 0.68, "final_state": 0.59}}, {"atom": "O214", "place": "0.5 Å into the amorphous HfO₂ from interface 2", "bonds_angstrom": {"Al144": 1.842, "Hf38": 2.072, "Hf10": 2.295, "Hf34": 2.463}, "iao_charge": -0.82, "O 1s shift, eV": {"HSE06": 0.61, "r²SCAN": 0.58, "PBEsol": 0.56}, "parts_of_PBEsol's_shift_eV": {"initial_state": 0.23, "final_state": 0.33}}, {"atom": "O49", "place": "0.5 Å into the amorphous HfO₂ from interface 2", "bonds_angstrom": {"Al145": 1.814, "Al161": 1.838, "Hf11": 2.1}, "bond_angles_degrees": [98, 102, 160], "iao_charge": -0.86, "O 1s shift, eV": {"HSE06": 0.25, "r²SCAN": 0.27, "PBEsol": 0.23}, "parts_of_PBEsol's_shift_eV": {"initial_state": -0.36, "final_state": 0.59}}, {"atom": "O46", "place": "1.1 Å into the amorphous HfO₂ from interface 2", "bonds_angstrom": {"Hf3": 2.09, "Hf18": 2.111, "Hf25": 2.144, "Hf38": 2.624}, "iao_charge": -0.78, "O 1s shift, eV": {"HSE06": 0.71, "r²SCAN": 0.68, "PBEsol": 0.63}, "parts_of_PBEsol's_shift_eV": {"initial_state": 0.54, "final_state": 0.09}}, {"atom": "O222", "place": "3.1 Å into the amorphous HfO₂ from interface 2", "bonds_angstrom": {"Hf35": 1.914, "Hf28": 1.976}, "bond_angles_degrees": [155], "iao_charge": -0.71, "O 1s shift, eV": {"HSE06": -0.61, "r²SCAN": -0.55, "PBEsol": -0.56}, "parts_of_PBEsol's_shift_eV": {"initial_state": -0.59, "final_state": 0.03}}], "agreement_of_the_functionals_on_those_shifts": {"margin": 0.1, "all methods": {"on_each_atom's_sign": {"agree": 13, "disagree": 0, "too_close_to_tell": 5}, "on_each_pair's_order": {"agree": 127, "disagree": 0, "too_close_to_tell": 26}}, "r²SCAN against HSE06": {"on_each_atom's_sign": {"agree": 13, "disagree": 0, "too_close_to_tell": 5}, "on_each_pair's_order": {"agree": 128, "disagree": 0, "too_close_to_tell": 25}, "mean_difference": -0.0167, "mean_absolute_difference_as_percent_of_the_mean_size": 6.2, "mean_absolute_difference_in_changes_between_atoms_as_percent_of_their_mean_size": 4.9}, "PBEsol against HSE06": {"on_each_atom's_sign": {"agree": 13, "disagree": 0, "too_close_to_tell": 5}, "on_each_pair's_order": {"agree": 128, "disagree": 0, "too_close_to_tell": 25}, "mean_difference": -0.02, "mean_absolute_difference_as_percent_of_the_mean_size": 8.2, "mean_absolute_difference_in_changes_between_atoms_as_percent_of_their_mean_size": 7.6}}, "PBEsol's initial-state shifts of all the O atoms, with no hole": [{"layer": "amorphous HfO₂", "bonded_to": "two Al and two Hf", "atoms": 2, "mean_eV": 0.64, "range_eV": [0.59, 0.68]}, {"layer": "amorphous HfO₂", "bonded_to": "two Hf and one Al", "atoms": 15, "mean_eV": -0.06, "range_eV": [-0.45, 0.24]}, {"layer": "amorphous HfO₂", "bonded_to": "three Hf and one Al", "atoms": 4, "mean_eV": 0.18, "range_eV": [0.03, 0.26]}, {"layer": "amorphous HfO₂", "bonded_to": "two Hf", "atoms": 2, "mean_eV": -0.54, "range_eV": [-0.59, -0.48]}, {"layer": "amorphous HfO₂", "bonded_to": "three Hf", "atoms": 42, "mean_eV": -0.01, "range_eV": [-0.41, 0.65]}, {"layer": "amorphous HfO₂", "bonded_to": "four Hf", "atoms": 17, "mean_eV": 0.22, "range_eV": [-0.46, 0.62]}, {"layer": "amorphous Al₂O₃", "bonded_to": "two Al", "atoms": 3, "mean_eV": -0.63, "range_eV": [-0.85, -0.34]}, {"layer": "amorphous Al₂O₃", "bonded_to": "three Al", "atoms": 51, "mean_eV": 0.01, "range_eV": [-0.87, 0.81]}, {"layer": "amorphous Al₂O₃", "bonded_to": "four Al", "atoms": 6, "mean_eV": 0.38, "range_eV": [0.0, 0.78]}, {"layer": "amorphous Al₂O₃", "bonded_to": "three Al and one Hf", "atoms": 4, "mean_eV": 0.11, "range_eV": [-0.21, 0.46]}, {"layer": "amorphous Al₂O₃", "bonded_to": "two Al and one Hf", "atoms": 11, "mean_eV": 0.26, "range_eV": [-0.3, 0.71]}, {"layer": "amorphous Al₂O₃", "bonded_to": "two Al and two Hf", "atoms": 1, "mean_eV": 0.21}], "median minutes for one hole on 32 CPUs, with each functional starting from the last one's orbitals": {"PBEsol": 4.1, "r²SCAN": 3.6, "HSE06": 24.2}, "run_times": ["single points of the ground state in VASP, in PBEsol, then r²SCAN, then HSE06 (250 atoms): 2,597 s on 32 vCPUs (Intel Xeon).", "single points with a core hole in VASP, in PBEsol, then r²SCAN, then HSE06, 18 runs (250 atoms): 1,485 to 3,916 s each on 32 vCPUs (AMD EPYC, Intel Xeon)."]}